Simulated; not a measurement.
{"formula": "La4Bi2N2Se", "space_group": "C2/m", "property": "optical response and colour of a metal", "method": {"name": "r²SCAN+rVV10", "program": "dft", "known_error": "In our tests on 21 metals, its reflectance near 633 nm missed the measured one by 4 percentage points in the median, but by 19 to 28 in copper, TiN and AuAl₂, and in an earlier test by 38 in VN."}, "notes": ["The spectrum is that of independent particles, without local fields or spin–orbit coupling. The free electrons' damping isn't calculated, but taken as 0.1 eV. The transitions between bands are smeared by 0.1 eV, and their lifetimes, which would smooth peaks and dips, are left out.", "A reflectance is a flat surface's at normal incidence, and the colour is that of its mirror reflection in daylight. They and ε are means over polarisations. The film is free-standing and has that mean ε, and the sunlight is AM1.5G. The sphere is far smaller than the wavelength, and a value for a range is a mean over photon energy.", "r²SCAN+rVV10 misplaces the f levels of La, so the transitions from or to them are unreliable.", "The lowest plasmon is taken as the first energy at which ε₁ rises through zero with an ε₂ under 2, or under 5 if that zero is sharp. The strongest peak of energy loss can lie far higher. Over 8 eV ε₁ often grazes zero, so the plasmon can be many eV wide, and another zero could have counted. Its energy hasn't been tested against measurement."], "values": {"unscreened_plasma_energy_of_free_electrons_eV": 2.02, "least_unscreened_plasma_energy_over_polarisations_eV": 0.7, "polarisation_of_plasmon_and_onset": "in the direction in which the crystal conducts best", "lowest_plasmon_eV": 11.94, "interband_onset_eV": null, "reflectance_percent": {"450 nm": 34, "550 nm": 31, "633 nm": 29, "650 nm": 28}, "permittivity_at_633_nm": {"ε1": 10, "ε2": 3.5}, "interband_ε2": {"0.5 eV": 2.6, "0.75 eV": 2.4, "1 eV": 3.5, "1.25 eV": 3.8, "1.5 eV": 3.1, "2 eV": 3.7, "3 eV": 11, "5 eV": 8.0}, "colour_CIELAB": {"L*": 62, "a*": 1, "b*": -4, "C*": 4}, "sunlight_absorbed_by_an_opaque_piece_percent": 70, "daylight_through_a_10_nm_film_percent": 52, "width_of_hyperbolic_range_eV": 0.39, "absorption_of_a_small_sphere_in_water_um2_per_um3": {"400 to 700 nm": 6.9, "700 to 1350 nm": 5.0}, "mean_interband_ε2_from_800_to_2500_nm": 3.1}, "structure": {"cell": {"a": 15.919, "b": 4.311, "c": 8.627, "beta": 116.19}, "sites": [["La", "4i", 0.2207, 0, 0.139], ["La", "4i", 0.4741, 0, 0.2221], ["Bi", "4i", 0.1064, 0, 0.5477], ["N", "4i", 0.3247, 0, 0.0166], ["Se", "2a", 0, 0, 0]], "relaxed_in": "r²SCAN+rVV10", "starting_structure": "a calculated one from the Alexandria database"}, "ground_state": {"method": "r²SCAN+rVV10", "program": "dft", "energy_above_hull_meV_per_atom": 51, "magnetic_order": "none"}, "notes_on_the_results": {"notes": ["The free electrons' plasma energy is 2.02 eV (2.6 along b, 2.3 along a and 0.7 perpendicular to the ab plane). The plasmon is given for light polarised in the direction in which the crystal conducts best. That polarisation's ε₁ first rises through zero at 0.79 eV, but with an ε₂ of 5.9 that is too damped to count as a plasmon. The lowest zero that is sharp, or has little loss, is the plasmon at 11.94 eV.", "Up to 8 eV, the mean ε₂ of the transitions between bands has local peaks of 3.8 at 1.2 eV and 12 at 3.2 eV. For light polarised in the direction in which the crystal conducts best, the ε₂ of the transitions between bands is already over 1 at 0.3 eV, the lowest energy that is looked at, so no onset is given. A clear window, in which it stays under 1 just above the plasmon, is looked for only where the plasmon lies under 5 eV.", "At 633 nm, by axis, ε is 6.9 + 2.1i along b, 11 + 5.1i at 27° from a and 12 + 3.3i at 54° from c. Depending on the polarisation, the reflectance runs from 22 to 32%, a contrast of 11 points by the unrounded values.", "Between 0.5 and 5 eV, a small sphere of it in water absorbs with its most prominent peak at 0.69 eV, where its cross-section for each volume is 10 μm² per μm³ and ε is −4.4 + 4.3i for the polarisation that absorbs most. By 5 eV that cross-section has risen further, to 52. The sphere's plasmon needs ε₁ near −3.5 and a small ε₂.", "From 0.3 eV, the lowest energy that is looked at, to 0.69 eV the crystal is hyperbolic: ε₁ is negative for one polarisation and positive for another, and in both larger in size than ε₂. The loss matters least at 0.48 eV, where ε is −24 + 9.2i along b and 8.2 + 2.5i perpendicular to the ab plane. Its upper end is set by the negative ε₁, and just beyond it ε is −3.8 + 4.4i along b."]}, "run_times": {"this_property": ["r²SCAN+rVV10 single point with independent-particle optics (9 atoms, 225 k-points, 171 bands, k·p interpolation between the k-points): 58 s on 16 vCPUs (AMD EPYC)."]}}